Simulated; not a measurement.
{"formula": "TiRh3Zn2", "space_group": "P4/mmm", "property": "electric field gradients and quadrupole couplings", "method": {"name": "r²SCAN", "program": "dft", "known_error": "In our tests on 74 crystals, 83 quadrupole couplings of various elements lay typically 10% from the measured ones, and within 25% four times in five, though small ones can be far off."}, "notes": ["The gradients are for atoms at rest. Vzz is the tensor's principal value of largest size. A coupling is the size of eQVzz/h, for the isotope's tabulated quadrupole moment Q (Stone, IAEA, INDC(NDS)-0833, 2021). A site's number counts its element's sites in the structure's order."], "caution": "Some of these results are doubtful; see the notes after them.", "values": {"sites": {"Ti": {"Vzz_1e21_V_per_m2": 1.47, "asymmetry": 0.0, "isotope": "49Ti", "quadrupole_coupling_size_MHz": 8.76, "highest_NQR_line_MHz": 1.88}, "Rh1": {"Vzz_1e21_V_per_m2": 0.71, "asymmetry": 0.0}, "Rh2": {"Vzz_1e21_V_per_m2": -4.19, "asymmetry": 0.0}, "Zn": {"Vzz_1e21_V_per_m2": -0.23, "asymmetry": 0.0, "Vzz_axis": "along c (towards a neighbouring Zn)", "isotope": "67Zn", "quadrupole_coupling_size_MHz": 0.687, "highest_NQR_line_MHz": 0.206}}}, "structure": {"cell": {"a": 3.051, "c": 8.849}, "sites": [["Ti", "1a", 0, 0, 0], ["Rh", "1d", 0.5, 0.5, 0.5], ["Rh", "2h", 0.5, 0.5, 0.1664], ["Zn", "2g", 0, 0, 0.34]], "relaxed_in": "r²SCAN", "starting_structure": "a calculated one from the Alexandria database"}, "ground_state": {"method": "r²SCAN", "program": "dft", "energy_above_hull_meV_per_atom": 41, "magnetic_order": "none"}, "notes_on_the_results": {"notes": ["At Zn, a coarser mesh of k-points changes the gradient by 11%.", "At Ti, Rh1 and Rh2, a coarser mesh of k-points may change the gradient by up to a quarter, or by 0.04 × 10²¹ V/m² where it is small.", "The remaining notes are on the crystal's structure and ground state.", "The crystal lies 41 meV per atom above another structure of this formula, one from Alexandria in space group Cmmm."]}, "run_times": {"this_property": ["r²SCAN single point with electric field gradients (6 atoms, 4,704 k-points): 16 s on 16 vCPUs (Intel Xeon).", "r²SCAN single point with electric field gradients (6 atoms, 2,250 k-points): 31 s on 4 vCPUs (Intel Xeon).", "Together these used 6.3 vCPU-minutes."]}}